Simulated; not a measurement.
{"formula": "Ba5Si8O21", "space_group": "C2/c", "property": "Bader charges", "method": {"name": "r²SCAN, with Bader's analysis of the density", "program": "our DFT code", "known_error": "In our tests on over 100 crystals, our DFT code's and VASP's mean charges of an element differed by 0.01 e in the median, and by about 0.3 e at most, in perchlorates, where our DFT code's match a calculation with all the electrons."}, "notes": ["Sites are numbered by element in the order of the structure's list, and are given only where an element's atoms differ by 0.05 e or more.", "A Bader charge is not an oxidation state: in a salt it's usually smaller, and in an alloy it also counts how the atoms share the space.", "Our own script averages the atoms' charges, and gives any maximum of the density on a bond between two like atoms of a non-metal or metalloid to those atoms.", "The remaining notes are on the crystal's structure and ground state.", "The gap in r²SCAN is typically 20 to 30% too narrow, by our tests."], "structure": {"cell": {"a": 32.907, "b": 4.705, "c": 13.919, "beta": 98.02}, "sites": [["Ba", "4a", 0, 0, 0], ["Ba", "8f", 0.1119, 0.4835, 0.4444], ["Ba", "8f", 0.2181, 0.0201, 0.8836], ["Si", "8f", 0.0494, 0.0774, 0.777], ["Si", "8f", 0.0714, 0.4271, 0.1608], ["Si", "8f", 0.1651, 0.4392, 0.209], ["Si", "8f", 0.193, 0.0592, 0.6012], ["O", "4e", 0, 0.9454, 0.25], ["O", "8f", 0.0434, 0.5034, 0.0624], ["O", "8f", 0.0626, 0.4084, 0.7598], ["O", "8f", 0.0649, 0.0086, 0.3859], ["O", "8f", 0.0676, 0.092, 0.1895], ["O", "8f", 0.1194, 0.4802, 0.1466], ["O", "8f", 0.1599, -0.0234, 0.0062], ["O", "8f", 0.1677, 0.5137, 0.3205], ["O", "8f", 0.18, 0.1107, 0.1971], ["O", "8f", 0.1956, 0.3883, 0.6457], ["O", "8f", 0.2388, -0.0087, 0.5811]], "relaxed_in": "r²SCAN", "starting_structure": "a measured one from the Crystallography Open Database"}, "values": {"mean_charges_e": {"Ba": 1.68, "Si": 3.32, "O": -1.66}, "charges_of_unlike_sites_e": {"O1": -1.71, "O2": -1.63, "O3": -1.7, "O4": -1.63, "O5": -1.7, "O6": -1.7, "O7": -1.62, "O8": -1.63, "O9": -1.7, "O10": -1.7, "O11": -1.62}, "mean_basin_volumes_Å3": {"Ba": 25.8, "Si": 2.8, "O": 18.0}}, "ground_state": {"method": "r²SCAN", "program": "our DFT code", "energy_above_hull_meV_per_atom": 4, "magnetic_order": "none"}, "run_times": {"this_property": ["Our DFT code, r²SCAN single point with Bader charges (68 atoms, 40 k-points): 52 s on 16 vCPUs (AMD EPYC)."]}}